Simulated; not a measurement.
{"formula": "AgCuInF6", "space_group": "C2/c", "property": "band gap and magnetic moments under pressure", "method": {"name": "r²SCAN, from cells of slightly less and more volume with the shape and atoms relaxed, at 0 K", "program": "dft", "known_error": "In our tests of r²SCAN on nine mostly stiff crystals without moments, the gap's dE/d ln V was on average 1.0 eV from the measured one and its dE/dP 7 meV per GPa, though a soft crystal's error per GPa can be many times that, and those tests say nothing of a magnet's slopes."}, "notes": ["The remaining notes are on the crystal's structure and ground state.", "r²SCAN can choose the wrong magnetic order, or give one to a crystal that really has none."], "caution": "The crystal's structure or ground state is in some doubt; see the notes after the results.", "values": {"gap_slope_with_pressure_meV_per_GPa": -81.1, "gap_slope_with_log_volume_eV": 2.92, "least_direct_gap_slope_with_log_volume_eV": 2.78, "log_moment_slope_with_log_volume": 0.22, "hydrostatic_bulk_modulus_GPa": 36.0}, "structure": {"cell": {"a": 5.674, "b": 9.243, "c": 10.074, "beta": 91.24}, "sites": [["Ag", "4a", 0, 0, 0], ["Cu", "4e", 0, 0.3323, 0.25], ["In", "4e", 0, 0.6704, 0.25], ["F", "8f", 0.1309, 0.4891, 0.3553], ["F", "8f", 0.1669, 0.1817, 0.8705], ["F", "8f", 0.1756, 0.1869, 0.3488]], "relaxed_in": "r²SCAN", "starting_structure": "a calculated one from the Alexandria database"}, "ground_state": {"method": "r²SCAN", "program": "dft", "energy_above_hull_meV_per_atom": 49, "band_gap_eV": 0.94, "magnetic_order": "antiferromagnetic", "kind_of_order_is_decided_in_this_method": false}, "notes_on_the_results": {"notes": ["With 2% less and more volume (steps of 0.02 in ln V), and the shape and atoms relaxed, in the same magnetic order, the pressure changes by +0.77 and −0.67 GPa, which is a bulk modulus of 36.0 GPa. Each 1% of volume changes a by 0.11%, b by −0.01% and c by 0.90%, and the angles too.", "The r²SCAN gap changes by −56 meV when squeezed and by +61 meV when stretched, so dE/d ln V is 2.92 eV and dE/dP is −81.1 meV per GPa.", "The least direct gap changes by −53 meV when squeezed and by +58 meV when stretched, so its dE/d ln V is 2.78 eV and its dE/dP is −77.0 meV per GPa.", "The integral of the spin density's size, which is 0.12 μB per atom, changes by −0.45% when squeezed and by +0.43% when stretched, so d ln m/d ln V is 0.22.", "The remaining notes are on the crystal's structure and ground state.", "The crystal's relaxation began in space group P-31c with 18 atoms in the primitive cell, and didn't keep that symmetry.", "The magnetic order is undecided, since the lowest states are too close to rank with confidence.", "The gap depends on the order: in r²SCAN and on the same k-points, another state, with a net moment of 1.0 μB per formula unit, has a gap that is 0.08 eV narrower.", "Against the structure on which the magnetic orders were first compared, the lowest one's relaxation strains the crystal by up to 3.9% and shifts atoms by up to 0.16 Å.", "Without a U, the gap in r²SCAN of a compound with moments on an open d shell can be several times too narrow."]}, "run_times": {"this_property": ["r²SCAN relaxation in a fixed cell, 7 runs (36 atoms, 84 k-points, spin-polarised): from 97 s (1 step) to 4.9 min (6 steps) on 16 vCPUs (AMD EPYC), summing to 23 min.", "r²SCAN single point, 3 runs (18 atoms, 168 k-points, spin-polarised): 28 to 29 s each on 16 vCPUs (AMD EPYC), summing to 86 s.", "r²SCAN single point with band energies, 3 runs (18 atoms, 168 k-points, bands at 59 k-points, spin-polarised): 36 to 46 s each on 16 vCPUs (AMD EPYC), summing to 2.0 min.", "Together these used 7.0 vCPU-hours."]}}